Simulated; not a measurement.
{"formula": "WFe2B4", "space_group": "Immm", "property": "orbital make-up of the electronic states", "method": {"name": "r²SCAN, with Löwdin's projections of the states", "program": "our DFT code", "known_error": "In our tests on 61 crystals, our DFT code and VASP agreed within 0.05 eV on a centre and 1 point on a share nine times in ten, but another choice of orbitals often changes a share by 10 to 60% of itself, and typically moves a centre by 0.1 eV, or by 0.3 for an early metal's d and 0.7 for a metal's p."}, "notes": ["Our DFT code projects the states on free atoms' orbitals, made orthogonal by Löwdin's method, and our own script averages over energy, so counts and shares are approximate.", "A shell's centre is the mean energy of the middle 80% of its filled states, over all its element's atoms, and its marks are the means around their 10% and 90% points. Its count includes its share of the bonds, so a formally empty shell has one too.", "Energies are from the Fermi level, and states are counted down to −12 eV, or −17 for W 5d and B 2p. A shell may have gaps between its marks, so its centre is a mean and needn't be a level. Weight in a distant band can pull a mark far out, and the centre too.", "Densities of states are of both spins, and are converged to about 5%, except beside narrow peaks and in dips. Those at the Fermi level are averaged over about 0.1 eV, so beside a steep edge they take in its tail.", "The rest of the states lies in shells that aren't named, such as most elements' outer s, or in no orbital, as between the atoms. Most metals' empty p shells aren't projected on, so their neighbours' counts and shares take in part of that weight.", "These states are calculated without spin–orbit coupling, which would split W 5d.", "The remaining notes are on the crystal's structure and ground state.", "r²SCAN puts the magnetic metals Cr, Fe and Co too low in energy beside many of their compounds, so one that has been made can seem unstable, most of all where that element is among its competing phases.", "r²SCAN can give a metal moments that are too large, or that the real one lacks, and can choose the wrong order."], "caution": "The crystal's structure or ground state is in some doubt; see the notes after the results.", "values": {"filled_shells": {"W 5d": {"electrons_per_atom": 4.9, "centre_eV": -4.98, "lower_mark_eV": -10.5, "upper_mark_eV": -1.0}, "Fe 3d": {"electrons_per_atom": 6.8, "centre_eV": -2.85, "lower_mark_eV": -5.6, "upper_mark_eV": -0.7}, "B 2p": {"electrons_per_atom": 2.6, "centre_eV": -6.28, "lower_mark_eV": -11.0, "upper_mark_eV": -2.8}}, "states_at_the_fermi_level_per_eV_per_atom": 0.3, "mean_states_per_eV_per_atom_in_ranges_from_the_fermi_level": {"−1.5 to 0 eV": 0.47, "−0.3 to 0 eV": 0.32, "0 to 0.3 eV": 0.33, "0 to 1.5 eV": 0.4}, "shares_at_the_fermi_level_percent": {"Fe 3d": 66, "W 5d": 20, "B 2p": 11, "the rest": 3}, "states_at_the_fermi_level_per_eV_per_atom_of_its_element": {"W 5d": 0.42, "Fe 3d": 0.7, "B 2p": 0.056}}, "structure": {"cell": {"a": 2.967, "b": 3.11, "c": 12.685}, "sites": [["W", "2a", 0, 0, 0], ["Fe", "4j", 0.5, 0, 0.184], ["B", "4i", 0, 0, 0.4271], ["B", "4j", 0.5, 0, 0.35]], "relaxed_in": "r²SCAN", "starting_structure": "a calculated one, made by putting other elements into a structure from the Materials Project or the Crystallography Open Database and relaxing it with the learned potential PET-OMat"}, "ground_state": {"method": "r²SCAN", "program": "our DFT code", "energy_above_hull_meV_per_atom": 56, "magnetic_order": "antiferromagnetic"}, "notes_on_the_results": {"notes": ["Within 1.5 eV of the Fermi level the density of states, per eV and atom and averaged over about 0.1 eV, is highest (0.81) at −0.95 eV. It stays above half of that from −1.48 to −0.63 eV. Within 1.5 eV of the Fermi level it is lowest (0.30) at the Fermi level.", "The remaining notes are on the crystal's structure and ground state.", "In its magnetic order, a distortion strains the crystal by up to 0.2%, which is averaged out in the structure that is given."]}, "run_times": {"this_property": ["Our DFT code, r²SCAN single point with density of states (14 atoms, 864 k-points, 5,819-point k-mesh for the density of states, spin-polarised): 2.0 min on 16 vCPUs (AMD EPYC)."]}}